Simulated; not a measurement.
{"formula": "Ti2VFe5B2", "space_group": "P4/mbm", "property": "electric field gradients and quadrupole couplings", "method": {"name": "r²SCAN", "program": "dft", "known_error": "In our tests on 74 crystals, none a known magnet or with a U, 83 quadrupole couplings lay typically 10% from the measured ones, but small ones can be far off, and in four salts with nearly degenerate d orbitals Fe's Mössbauer splittings were mostly 1.6 to 3 times too large."}, "notes": ["The gradients are for atoms at rest. Vzz is the tensor's principal value of largest size. A coupling is the size of eQVzz/h, for the isotope's tabulated quadrupole moment Q (Stone, IAEA, INDC(NDS)-0833, 2021). A site's number counts its element's sites in the structure's order.", "The gradients are those of the magnetic state, whose order, uneven filling of the orbitals or slight distortion can give a site a gradient or an asymmetry that the structure's symmetry forbids. Where it makes a site's atoms differ, the largest is given. An NQR line leaves out the hyperfine field of that order, which would split it.", "The remaining notes are on the crystal's structure and ground state.", "r²SCAN puts the magnetic metals Cr, Fe and Co too low in energy beside many of their compounds, so one that has been made can seem unstable, most of all where that element is among its competing phases."], "caution": "Some of these results are doubtful; see the notes after them.", "values": {"sites": {"Ti": {"Vzz_1e21_V_per_m2": -1.47, "asymmetry": 0.32, "isotope": "49Ti", "quadrupole_coupling_size_MHz": 8.76, "highest_NQR_line_MHz": 1.86}, "V": {"Vzz_1e21_V_per_m2": -1.11, "asymmetry": 0.0, "isotope": "51V", "quadrupole_coupling_size_MHz": 1.4, "highest_NQR_line_MHz": 0.3}, "Fe1": {"Vzz_1e21_V_per_m2": 4.71, "asymmetry": 0.6}, "Fe2": {"Vzz_1e21_V_per_m2": -2.23, "asymmetry": 0.82}, "B": {"Vzz_1e21_V_per_m2": -0.02}}}, "structure": {"cell": {"a": 8.538, "c": 2.839}, "sites": [["Ti", "4g", 0.1746, 0.6746, 0], ["V", "2a", 0, 0, 0], ["Fe", "2c", 0, 0.5, 0.5], ["Fe", "8j", 0.0691, 0.2148, 0.5], ["B", "4g", 0.3777, 0.8777, 0]], "relaxed_in": "r²SCAN", "starting_structure": "a calculated one from the Alexandria database"}, "ground_state": {"method": "r²SCAN", "program": "dft", "energy_above_hull_meV_per_atom": 147, "magnetic_order": "ferrimagnetic", "kind_of_order_is_decided_in_this_method": false}, "notes_on_the_results": {"notes": ["By Löwdin's projections, B's p orbital along the axis of Vzz holds 0.91 electrons, and the two across it 0.99 each on average. These counts move charge from anions to cations, so they compare only between sites with like neighbours, and to about 0.03 electron. In our tests an imbalance of under 0.2 electron followed the gradient poorly.", "At Ti, V, Fe1 and Fe2, a coarser mesh of k-points may change the gradient by up to a quarter, or by 0.04 × 10²¹ V/m² where it is small.", "At B the asymmetry comes out as 0.08, with Vzz along c, and 11B's coupling and highest NQR line as 0.022 and 0.011 MHz. Only Vzz is given as a value, and it shows only that the gradient is near zero, since in a metal so small a one may be mostly the k-mesh's noise.", "Where the asymmetry is near 1, Vzz's sign and axis say little.", "The remaining notes are on the crystal's structure and ground state.", "The magnetic order is undecided, since the lowest states are too close to rank with confidence. DFT often gives a metal weak moments that the real one lacks, so this one's may not be real."]}, "run_times": {"this_property": ["r²SCAN single point with electric field gradients, 2 runs (20 atoms, spin-polarised): 41 s (384 k-points) and 72 s (936 k-points) on 16 vCPUs (AMD EPYC).", "r²SCAN single point (20 atoms, 384 k-points, spin-polarised): 2.3 min on 16 vCPUs (Intel Xeon).", "Together these used 67 vCPU-minutes."]}}